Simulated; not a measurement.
{"formula": "Ba6RhI3Br2", "space_group": "C2/m", "property": "electric field gradients and quadrupole couplings", "method": {"name": "r²SCAN+rVV10", "program": "dft", "known_error": "In our tests on 74 crystals, none a known magnet or with a U, 83 quadrupole couplings lay typically 10% from the measured ones, but small ones can be far off, and in four salts with nearly degenerate d orbitals Fe's Mössbauer splittings were mostly 1.6 to 3 times too large."}, "notes": ["The gradients are for atoms at rest. Vzz is the tensor's principal value of largest size. A coupling is the size of eQVzz/h, for the isotope's tabulated quadrupole moment Q (Stone, IAEA, INDC(NDS)-0833, 2021). A site's number counts its element's sites in the structure's order.", "Spin–orbit coupling is left out, which can move the gradients at and beside I. In our tests it moved some heavy elements' by next to nothing, and Bi's in Bi₂Se₃ by over half.", "At Ba1, Ba2, Rh, I1 and I2, a coarser mesh of k-points may change the gradient by up to a quarter, or by 0.04 × 10²¹ V/m² where it is small.", "The gradients are those of the magnetic state, whose order, uneven filling of the orbitals or slight distortion can give a site a gradient or an asymmetry that the structure's symmetry forbids. Where it makes a site's atoms differ, the largest is given. An NQR line leaves out the hyperfine field of that order, which would split it.", "The remaining notes are on the crystal's structure and ground state.", "Without a U, r²SCAN+rVV10 can turn an insulating oxide or halide with moments into a metal.", "r²SCAN+rVV10 can give a metal moments that are too large, or that the real one lacks, and can choose the wrong order."], "caution": "Some of these results are doubtful; see the notes after them.", "values": {"sites": {"Ba1": {"Vzz_1e21_V_per_m2": -5.48, "asymmetry": 0.11, "isotope": "137Ba", "quadrupole_coupling_size_MHz": 31.3, "highest_NQR_line_MHz": 15.7}, "Ba2": {"Vzz_1e21_V_per_m2": -4.96, "asymmetry": 0.21, "isotope": "137Ba", "quadrupole_coupling_size_MHz": 28.3, "highest_NQR_line_MHz": 14.3}, "Rh": {"Vzz_1e21_V_per_m2": -1.93, "asymmetry": 0.84}, "I1": {"Vzz_1e21_V_per_m2": 4.0, "asymmetry": 0.87, "isotope": "127I", "quadrupole_coupling_size_MHz": 66.5, "highest_NQR_line_MHz": 18.0}, "I2": {"Vzz_1e21_V_per_m2": 2.46, "asymmetry": 0.36, "isotope": "127I", "quadrupole_coupling_size_MHz": 40.9, "highest_NQR_line_MHz": 12.0}, "Br": {"Vzz_1e21_V_per_m2": 0.3, "asymmetry": 0.43, "Vzz_axis": "at 86° to its shortest bond (to Ba)", "isotope": "79Br", "quadrupole_coupling_size_MHz": 2.21, "highest_NQR_line_MHz": 1.14}}}, "structure": {"cell": {"a": 8.364, "b": 14.271, "c": 8.501, "beta": 108.39}, "sites": [["Ba", "4i", 0.2269, 0, 0.7732], ["Ba", "8j", 0.22, 0.1506, 0.2102], ["Rh", "2a", 0, 0, 0], ["I", "2d", 0, 0.5, 0.5], ["I", "4h", 0, 0.1842, 0.5], ["Br", "4g", 0, 0.3358, 0]], "relaxed_in": "r²SCAN+rVV10", "starting_structure": "a calculated one from the Alexandria database"}, "ground_state": {"method": "r²SCAN+rVV10", "program": "dft", "energy_above_hull_meV_per_atom": 26, "magnetic_order": "antiferromagnetic"}, "notes_on_the_results": {"notes": ["By Löwdin's projections, Br's p orbital along the axis of Vzz holds 1.79 electrons, and the two across it 1.78 each on average. These counts move charge from anions to cations, so they compare only between sites with like neighbours, and to about 0.03 electron. In our tests an imbalance of under 0.2 electron followed the gradient poorly.", "Where the asymmetry is near 1, Vzz's sign and axis say little."]}, "run_times": {"this_property": ["r²SCAN+rVV10 single point with electric field gradients, 2 runs (24 atoms, spin-polarised): 2.9 min (108 k-points) and 4.1 min (224 k-points) on 16 vCPUs (Intel Xeon).", "r²SCAN+rVV10 single point (24 atoms, 108 k-points, spin-polarised): 3.7 min on 16 vCPUs (Intel Xeon).", "Together these used 2.9 vCPU-hours."]}}